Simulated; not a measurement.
{"formula": "PSeS3", "space_group": "P2_1/c", "property": "spin–orbit splittings at the band edges", "method": {"name": "r²SCAN with spin–orbit coupling", "program": "dft", "known_error": "In our tests on 11 semiconductors with no atom heavier than tellurium, r²SCAN's split-off energies were typically 5% under the measured ones (in Carrier and Wei, arXiv:cond-mat/0403409), while its gaps are usually too narrow, and its spin splittings have had only one test against measurement (Sakano et al., arXiv:1205.3005)."}, "notes": ["The bands, and so the gap, were made self-consistent with spin–orbit coupling, with no atom moved.", "The crystal has an inversion, which with time reversal keeps every level twofold, so no band's spins are split.", "Coordinates of k are in the reciprocal axes of the conventional cell.", "The remaining notes are on the crystal's structure and ground state.", "The gap in r²SCAN+rVV10 is typically 20 to 30% too narrow, by our tests."], "caution": "The crystal's structure or ground state is in some doubt; see the notes after the results.", "structure": {"cell": {"a": 6.576, "b": 9.328, "c": 9.723, "beta": 119.48}, "sites": [["P", "4e", 0.0891, 0.082, 0.0947], ["Se", "4e", 0.102, 0.6218, 0.1469], ["S", "4e", 0.195, 0.8218, 0.8896], ["S", "4e", 0.208, 0.2412, 0.9982], ["S", "4e", 0.3511, 0.0059, 0.2834]], "relaxed_in": "r²SCAN+rVV10", "starting_structure": "a calculated one from the Open Quantum Materials Database"}, "values": {"r²SCAN_gap_without_the_coupling_eV": 1.87, "r²SCAN_gap_with_the_coupling_eV": 1.87, "valence_top_at": "Γ", "conduction_bottom_at": "near k = (0.06, 0, 0.29)", "valence_spin_splitting_meV": 0, "valence_spin_splitting_coefficient_α_eV_Å": 0, "conduction_spin_splitting_meV": 0, "conduction_spin_splitting_coefficient_α_eV_Å": 0}, "ground_state": {"method": "r²SCAN+rVV10", "program": "dft", "energy_above_hull_meV_per_atom": 64, "magnetic_order": "none"}, "notes_on_the_results": {"notes": ["Without the coupling, neither edge is a threefold level that lies clear of the other bands, so no split-off energy is given.", "The remaining notes are on the crystal's structure and ground state.", "The crystal's relaxation moved far from the starting structure."]}, "run_times": {"this_property": ["r²SCAN single point (20 atoms, 20 k-points): 12 s on 4 vCPUs (AMD EPYC).", "r²SCAN single point (20 atoms, 84 k-points): 11 s on 16 vCPUs (AMD EPYC).", "r²SCAN single point with band energies, 3 runs (20 atoms, 20 k-points): from 11 s (bands at 51 k-points) to 17 s (bands at 71 k-points) on 16 vCPUs (AMD EPYC), summing to 43 s.", "r²SCAN+SOC single point with band energies (20 atoms, 20 k-points, with a search for the band edges over many further k-points): 24 s on 16 vCPUs (AMD EPYC).", "Together these used 22 vCPU-minutes."]}}